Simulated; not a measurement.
{"formula": "BiScS3", "space_group": "R3c", "property": "piezoelectric response", "method": {"name": "r²SCAN, from the Berry phases and stresses of strained cells, the Born charges and the vibrations at Γ, at 0 K", "program": "dft", "known_error": "In our tests of r²SCAN on three crystals like wurtzite, d₃₃ was 2 to 20% from the measured one, and a soft crystal's coefficients, or those whose electrons' and atoms' parts largely cancel, can be much further off."}, "notes": ["The coefficients are the independent ones of one domain, in Voigt's notation, with x along a and y in the plane of a and b. e is for a held strain, and d for a free crystal. Both change sign in the inverted crystal.", "The values leave out spin–orbit coupling.", "The remaining notes are on the crystal's structure and ground state.", "Without spin–orbit coupling, the gap in r²SCAN of a compound of Pb, Bi or Po can be far wider than the real one, as it is in PbTe and Bi₂Te₃.", "With spin–orbit coupling a gap in r²SCAN is usually too narrow, so it needn't be nearer the real one than the gap without."], "values": {"largest_longitudinal_e_C_per_m2": 1.93, "largest_longitudinal_d_pC_per_N": 23.8, "largest_shear_d_pC_per_N": 40.1, "size_of_hydrostatic_d_pC_per_N": 23.3, "largest_longitudinal_g_mV_m_per_N": 59.0, "largest_thickness_coupling_k2_percent": 9.7, "largest_shear_thickness_coupling_k2_percent": 8.3, "largest_clamped_film_e31f_C_per_m2": 1.12, "largest_harvesting_figure_GPa": 3.1, "e_C_per_m2": {"e15": 0.85, "e22": 0.76, "e31": 1.58, "e33": 1.32}, "d_pC_per_N": {"d15": 25.4, "d22": 15.5, "d31": 8.1, "d33": 7.1}, "elastic_constants_GPa": {"C11": 101, "C12": 54.4, "C13": 44.6, "C33": 84.2, "C44": 31.7, "C14": -1.4}}, "structure": {"cell": {"a": 6.83, "c": 17.834}, "sites": [["Bi", "6a", 0, 0, 0], ["Sc", "6a", 0, 0, 0.1996], ["S", "18b", 0.0614, 0.3481, 0.2727]], "relaxed_in": "r²SCAN", "starting_structure": "a calculated one, made by putting other elements into a structure from the Materials Project or the Crystallography Open Database and relaxing it with the learned potential PET-OMat"}, "ground_state": {"method": "r²SCAN", "program": "dft", "energy_above_hull_meV_per_atom": 38, "magnetic_order": "none"}, "notes_on_the_results": {"notes": ["The longitudinal e is largest in size along (x, y, z) = (0.00, 0.79, 0.61), at +1.93 C/m². Of that, −0.07 comes from the electrons with the atoms held, and +2.00 from the atoms' shifts.", "A plate's most nearly longitudinal thickness vibration has a coupling k² of up to 9.7%, with the plate's normal along (x, y, z) = (0.00, 0.72, 0.70). Along it, the static permittivity with the cell held is 38.2, and the stiffness against stretching is 102 GPa. A shear thickness vibration's k² is up to 8.3%, with the normal along a. Its motion is along (x, y, z) = (0.00, −0.30, 0.95), with an e of 1.04 C/m² in size and a stiffness at zero field of 31.7 GPa. The static permittivity along that normal is 42.5.", "In a film that its substrate holds in the plane, the transverse coefficient e₃₁,f, which is the charge on its faces for a stretch in the plane, is up to 1.12 C/m² in size, with the film's normal along (x, y, z) = (0.00, −0.99, 0.13). With that normal, e₃₁,f is +1.12 C/m² for a stretch along (x, y, z) = (1.00, 0.00, 0.00), against +0.17 for one across that. Of the +1.12, +0.25 comes from the electrons with the atoms held, and +0.87 from the atoms' shifts, to which the vibration at 182 cm⁻¹ (82% S and 18% Sc, by kinetic energy) gives +0.49. The harvesting figure e₃₁,f²/ε is up to 3.1 GPa, with the normal along (x, y, z) = (0.00, −0.98, 0.17), where e₃₁,f is 1.11 C/m² in size and the film's relative permittivity is 45.2.", "In size, the largest longitudinal d is 23.8 pC/N, along (x, y, z) = (0.00, 0.90, 0.44). The largest voltage coefficient g of a plate with electrodes on its faces, which is d over the free crystal's permittivity, both along its normal, is 59.0 mV m/N, along (x, y, z) = (0.00, 0.87, 0.49). The largest shear coefficient of any cut is 40.1 pC/N in size, with the field along a, and the shear in a plane that contains the field. The hydrostatic coefficient, which is the polarisation that an equal pressure on all sides gives, is 23.3 pC/N in size. For a field along the polar axis, in whichever sense gives the larger result, the least of the three principal strain coefficients is 7.1 pC/N, so the crystal swells in every direction."]}, "run_times": {"this_property": ["r²SCAN DFPT Γ-point phonons, permittivity and Born charges with their ground state (10 atoms, 4×4×4 k-mesh, further k-points of its own for the field's response): 31 s on 16 vCPUs (AMD EPYC).", "r²SCAN single point with Berry-phase polarisation, 5 runs (10 atoms, 5×5×5 k-mesh): 15 to 26 s each on 4 vCPUs (AMD EPYC), summing to 1.9 min.", "Together these used 16 vCPU-minutes."]}}